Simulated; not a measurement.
{"film": "amorphous In–Ga–Zn oxide (In:Ga:Zn = 1:2:1)", "defect": "one added H", "method": "Plane-wave PAW DFT in VASP 6.6.1, with the potentials In_d, Ga_d_GW, Zn, O and H, at 450 eV, in a periodic amorphous cell of about 72 metal atoms, made self-consistent at the one k-point (¼, ¼, ¼). Each run begins with a rough one in PBEsol, which in a charged cell gives a BRMIX warning, as it starts from neutral atoms. Every run is a single point at a structure that r²SCAN relaxed in our DFT code, in a cell that a learned potential had quenched. A defect's structure is a minimum from a search about one site. It needn't be the lowest there, nor its charge the stable one. The cell has one defect for about 100 O, and a uniform background cancels any charge. Its O are matched to the perfect film's by the least movement, which also names any vacant site, and a distance from the defect is from the nearest of that site and its H. The O K edge is the absorption of X-rays by one O's 1s electron, in the dipole approximation, as the mean of three polarisations. The cell is made self-consistent, without spin, with a whole 1s electron or half of one taken from that O and from the cell, in the meta-GGA r²SCAN or LAK. With that density held, the empty levels are found at four special k-points. A line's energy is its level, plus the cost in total energy of the whole hole in the same functional, plus one constant for each method, which puts crystalline ZnO's highest peak at 537.6 eV, the median of seven published spectra, which span 1.1 eV. Lines are Gaussians, 1 eV wide at half height, and there are no vibrations or excitations of a second electron. Everything is for 528 to 548 eV. The edge is where the cross-section first reaches 0.25 Mb, the mean energy is weighted by it, and a peak is a maximum that stands out by 3% of the highest. An initial-state shift is the depth of r²SCAN's 1s level with no hole, less the mean in the perfect cell. For that, the levels of the half of the atoms that lie furthest from the defect are aligned with the perfect cell's. The O is the hydroxyl's, or at a vacancy the one within 4 Å whose level the vacancy changes most, up or down. It's compared with the O at the same site of the perfect film. A film's spectrum would be the mean over all its O. The initial-state shifts aren't corrected for the charged defect's periodic images or background. In, Ga and Zn count as bonded to O within 2.65, 2.35 and 2.5 Å, and to H within 2.45, 2.2 and 2.25, and H to O within 1.3.", "film's_making": "The film is modelled by 8 cubic, periodic and stoichiometric cells of 171 atoms, with no surface and no hydrogen of their own. A learned potential cooled each from a melt, at 10 K/ps from 1,900 to 700 K, at no pressure. r²SCAN relaxed the cells to zero pressure, though a cube keeps a shear stress of about 1 GPa, and aged them: it put a vacancy (neutral, and +2) or a proton at each O, or a hydride beside each metal atom, relaxed, undid that and relaxed again, and kept any form that was over 0.04 eV lower with no O–O or metal–metal bond. A wider search can still find lower ones. A sputtered or ALD film isn't made so, and its structure may differ.", "known_errors": "At three sites in r²SCAN with a whole hole, a 3×3×3 mesh in place of the four k-points changed the cross-section by 1% on average, and moved the edge and peaks by at most 0.1 eV, though a faint peak can come or go. No larger cell was tried, and no second code has repeated a spectrum.", "lab_check": "Six measured peaks of crystalline β-Ga₂O₃, In₂O₃ and Mg(OH)₂ were compared with our nearest ones. On the scale that we had fixed beforehand, from the highest peaks of ZnO and MgO, r²SCAN's with a whole hole were 1.0 eV off on average, or 30% of the peaks' spacing, which misses our bar of 15%. That matched different peaks of MgO, so after seeing the spectra we set the scale here on ZnO alone. On it the miss is 0.5 eV (15%) with a whole hole in either functional, which is no fresh test. Half a hole does as well on the oxides, but gives no separate first peak in the hydroxide. The heights weren't checked, and we found no measured spectrum of a film like these or of a defect.", "series": "O K edges: added H atoms in amorphous In–Ga–Zn oxide (In:Ga:Zn = 1:2:1)", "cell": {"name": "cell 4, site 139", "atoms_with_no_defect": "In18 Ga36 Zn18 O99", "side_Å": 12.97, "film's_density_g/cm³": 5.66}, "charge": "+1", "hydrogen_is": "a hydroxyl", "atoms_within_4_Å_of_the_defect_or_described_below,_by_their_numbers_in_this_cell,_xyz_in_Å": "H 171: 0.00 0.00 0.00; O 76: -0.62 -0.70 -0.28; O 94: 1.69 0.75 -0.01; Ga 30: 0.73 -1.75 -1.24; Zn 57: -1.77 -1.17 1.20; Ga 36: 0.82 2.19 0.87; O 139: 1.56 -1.93 0.79; Zn 62: -1.75 -0.01 -2.08; Ga 45: 2.58 -0.45 1.22; O 155: -0.05 1.62 2.40; O 150: -0.42 2.96 -0.32; O 92: -0.18 -1.11 -2.82; Ga 42: 2.69 0.50 -1.61; O 153: 2.45 -1.36 -1.73; O 158: -2.84 1.32 -1.09; O 89: -3.04 0.13 1.75; O 165: -0.94 -2.49 2.44; O 126: 1.75 1.32 -2.90; Ga 26: -2.27 2.84 -0.36; O 108: 2.58 0.86 2.48; O 138: -0.98 1.39 -3.30; Ga 29: 0.92 -2.97 2.14; O 134: 0.60 -0.94 3.66; O 129: 0.31 -3.49 -1.60; In 4: -2.12 1.65 2.90; Ga 51: 0.45 0.26 -3.96", "O": "atom 76", "is": "a hydroxyl's O", "neighbours_(and_how_many_O_each_metal_has)": "Zn at 1.94 Å (4 O), Ga at 1.96 Å (5 O), Zn at 2.23 Å (5 O); H at 0.978 Å", "from_the_defect_Å": 0.98, "in_the_perfect_film": "Ga at 1.83 Å (5 O), Zn at 1.86 Å (4 O), Zn at 2.00 Å (5 O)", "moved_from_there_Å": 0.1, "initial-state_shift_in_r²SCAN_eV": 1.25, "of_which_the_change_from_the_perfect_film_eV": 1.8, "absorption_in_the_perfect_film": {"cross-section_in_Mb_at_every_0.5_eV_from_528_eV": {"r²SCAN, whole hole": "0.00 0.00 0.00 0.00 0.00 0.02 0.05 0.11 0.19 0.34 0.56 0.77 0.93 1.04 1.04 1.00 1.04 0.97 0.78 0.64 0.55 0.49 0.50 0.54 0.52 0.46 0.44 0.45 0.45 0.44 0.41 0.39 0.40 0.41 0.39 0.37 0.38 0.39 0.40 0.38 0.39", "r²SCAN, half a hole": "0.00 0.00 0.00 0.00 0.02 0.04 0.08 0.12 0.19 0.30 0.46 0.63 0.76 0.90 0.98 1.09 1.26 1.24 1.06 0.89 0.73 0.65 0.67 0.67 0.59 0.56 0.58 0.60 0.58 0.53 0.50 0.49 0.48 0.46 0.44 0.44 0.44 0.44 0.42 0.42 0.44", "LAK, whole hole": "0.00 0.00 0.00 0.00 0.00 0.02 0.06 0.11 0.20 0.36 0.57 0.79 0.95 1.03 1.01 1.00 1.02 0.92 0.75 0.61 0.53 0.47 0.48 0.52 0.50 0.43 0.41 0.43 0.43 0.42 0.40 0.38 0.39 0.39 0.38 0.37 0.38 0.39 0.40 0.37 0.38"}, "peaks_in_eV_(and_Mb)": {"r²SCAN, whole hole": "534.7 (1.06), 536.0 (1.04), 539.6 (0.55)", "r²SCAN, half a hole": "536.2 (1.29), 541.4 (0.60)", "LAK, whole hole": "534.6 (1.04), 539.6 (0.52)"}, "edge_eV": {"r²SCAN, whole hole": 532.23, "r²SCAN, half a hole": 532.27, "LAK, whole hole": 532.17}, "mean_energy_eV": {"r²SCAN, whole hole": 538.68, "r²SCAN, half a hole": 538.98, "LAK, whole hole": 538.63}}, "absorption_with_the_defect": {"cross-section_in_Mb_at_every_0.5_eV_from_528_eV": {"r²SCAN, whole hole": "0.00 0.00 0.00 0.00 0.00 0.00 0.00 0.00 0.00 0.01 0.03 0.08 0.17 0.35 0.68 1.13 1.39 1.24 1.09 1.20 1.37 1.33 1.09 0.87 0.71 0.60 0.57 0.54 0.50 0.43 0.40 0.43 0.49 0.50 0.45 0.40 0.38 0.37 0.36 0.33 0.33", "r²SCAN, half a hole": "0.00 0.00 0.00 0.00 0.00 0.00 0.00 0.00 0.00 0.01 0.04 0.07 0.13 0.24 0.40 0.65 0.91 1.02 1.03 1.12 1.28 1.32 1.26 1.19 1.02 0.91 0.91 0.88 0.74 0.61 0.59 0.65 0.72 0.67 0.58 0.51 0.46 0.43 0.40 0.41 0.45", "LAK, whole hole": "0.00 0.00 0.00 0.00 0.00 0.00 0.00 0.00 0.00 0.01 0.03 0.08 0.17 0.34 0.65 1.09 1.43 1.32 1.09 1.15 1.33 1.30 1.08 0.86 0.69 0.58 0.53 0.52 0.48 0.43 0.38 0.40 0.46 0.50 0.46 0.41 0.38 0.37 0.36 0.33 0.33"}, "peaks_in_eV_(and_Mb)": {"r²SCAN, whole hole": "536.0 (1.39), 538.1 (1.39), 544.3 (0.51)", "r²SCAN, half a hole": "538.3 (1.32), 544.0 (0.72)", "LAK, whole hole": "536.1 (1.44), 538.2 (1.35), 544.5 (0.50)"}, "edge_eV": {"r²SCAN, whole hole": 534.27, "r²SCAN, half a hole": 534.55, "LAK, whole hole": 534.27}, "mean_energy_eV": {"r²SCAN, whole hole": 539.58, "r²SCAN, half a hole": 540.34, "LAK, whole hole": 539.57}}, "change_from_the_perfect_film_eV": {"edge": {"r²SCAN, whole hole": 2.04, "r²SCAN, half a hole": 2.28, "LAK, whole hole": 2.1}, "mean energy": {"r²SCAN, whole hole": 0.89, "r²SCAN, half a hole": 1.37, "LAK, whole hole": 0.94}}, "run_times": ["r²SCAN ground state, with core levels and field gradients, in VASP, 2 runs (171 to 172 atoms): 886 to 1,137 s each on 16 vCPUs (AMD EPYC).", "r²SCAN single point with a core hole, and its absorption at that density, in VASP, 2 runs (171 to 172 atoms): 1,460 to 2,748 s each on 16 vCPUs (AMD EPYC, Intel Xeon).", "r²SCAN single point with half a core hole, and its absorption at that density, in VASP, 2 runs (171 to 172 atoms): 1,448 to 2,356 s each on 16 vCPUs (AMD EPYC, Intel Xeon).", "LAK single point with a core hole, and its absorption at that density, in VASP, 2 runs (171 to 172 atoms): 1,613 to 2,012 s each on 16 vCPUs (AMD EPYC, Intel Xeon).", "LAK ground state, with core levels and field gradients, in VASP, 2 runs (171 to 172 atoms): 567 to 990 s each on 16 vCPUs (AMD EPYC, Intel Xeon)."]}